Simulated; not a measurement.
{"formula": "KInBr4", "space_group": "Pnna", "property": "band gap under pressure", "method": {"name": "r²SCAN+rVV10, from cells of slightly less and more volume with the shape and atoms relaxed, at 0 K", "program": "dft", "known_error": "In our tests of r²SCAN on nine mostly stiff crystals without moments, the gap's dE/d ln V was on average 1.0 eV from the measured one and its dE/dP 7 meV per GPa, though a soft crystal's error per GPa can be many times that."}, "notes": ["The remaining notes are on the crystal's structure and ground state.", "The gap of a halide in r²SCAN+rVV10 is typically 25 to 35% too narrow, by our tests."], "caution": "Some of these results are doubtful; see the notes after them.", "values": {"gap_slope_with_pressure_meV_per_GPa": -6.4, "gap_slope_with_log_volume_eV": 0.09, "least_direct_gap_slope_with_log_volume_eV": 0.09, "hydrostatic_bulk_modulus_GPa": 13.7}, "structure": {"cell": {"a": 7.864, "b": 10.199, "c": 10.325}, "sites": [["K", "4d", 0.177, 0.25, 0.25], ["In", "4c", 0.25, 0, 0.6793], ["Br", "8e", 0.0049, 0.546, 0.3208], ["Br", "8e", 0.1521, 0.6923, 0.9549]], "relaxed_in": "r²SCAN+rVV10", "starting_structure": "a measured one from the Crystallography Open Database"}, "ground_state": {"method": "r²SCAN+rVV10", "program": "dft", "energy_above_hull_meV_per_atom": 0, "band_gap_eV": 3.38, "magnetic_order": "none"}, "notes_on_the_results": {"notes": ["With 2% less and more volume (steps of 0.02 in ln V), and the shape and atoms relaxed, the pressure changes by +0.29 and −0.25 GPa, which is a bulk modulus of 13.7 GPa. Each 1% of volume changes a by 0.23%, b by 0.42% and c by 0.35%.", "The r²SCAN+rVV10 gap changes by −1 meV when squeezed and by +2 meV when stretched, so dE/d ln V is 0.09 eV and dE/dP is −6.4 meV per GPa.", "The gap stays direct, so the least direct gap has nearly the same slope.", "A slope of under 1 eV in the volume is within the method's error, so even its sign is unsure."]}, "run_times": {"this_property": ["r²SCAN+rVV10 relaxation in a fixed cell, 6 runs (24 atoms, 54 k-points): from 14 s (1 step) to 29 s (4 steps) on 16 vCPUs (AMD EPYC), summing to 2.2 min.", "r²SCAN+rVV10 single point with band energies, 3 runs (24 atoms, 3×3×3 k-mesh, bands at 19 k-points): 12 to 13 s each on 16 vCPUs (AMD EPYC), summing to 37 s.", "Together these used 45 vCPU-minutes."]}}